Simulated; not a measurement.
{"formula": "In4As3P", "space_group": "P-43m", "property": "self-trapping of a carrier as a small polaron", "of": {"carrier": "hole"}, "method": {"name": "r²SCAN+rVV10 supercell at one k-point, searched from several distortions in PBEsol, with the carrier's self-interaction avoided by taking its energy from an orbital of the distorted, neutral cell and its forces from a run with a twentieth of it", "program": "VASP 6.6.1, with our DFT code for the permittivities", "known_error": "In 34 cases in oxides and halides, of which only three were free holes, it agreed with measurement on whether a carrier traps itself."}, "notes": ["A starting distortion around a single atom was calculated for As, In and P."], "caution": "Some of these results are doubtful; see the notes after them.", "values": {"trapping_energy_eV": 0.0}, "structure": {"cell": {"a": 6.032}, "sites": [["In", "4e", 0.246, 0.246, 0.246], ["As", "3c", 0, 0.5, 0.5], ["P", "1a", 0, 0, 0]], "relaxed_in": "r²SCAN+rVV10", "starting_structure": "an ordered model of a disordered alloy, made by putting other elements into a structure from the Materials Project or the Crystallography Open Database and relaxing it with the learned potential PET-OMat"}, "ground_state": {"method": "r²SCAN+rVV10", "program": "our DFT code", "energy_above_hull_meV_per_atom": 3, "magnetic_order": "none"}, "notes_on_the_results": {"notes": ["The supercell has 48 atoms, and its images lie 10.4 Å apart. In that cell, at one mean-value k-point, away from Γ, VASP relaxed three starting distortions with PBEsol, in which none bound the hole, and then the likeliest of them with r²SCAN+rVV10. In r²SCAN+rVV10, at that k-point, the undistorted cell's highest filled orbital is 58% on As, 30% on In and 12% on P, counting only what lies within spheres about the atoms.", "No self-trapped hole was found. From the likeliest starting structure it spread too far to count as localised in both functionals, even when the forces that it exerts on the atoms were artificially increased. So the trapping energy is given as 0. A large polaron, wider than the cell, isn't ruled out.", "Another form of this crystal is 1 meV per atom lower, so this one may be unstable to a distortion that this supercell can't hold.", "The remaining notes are on the crystal's structure and ground state.", "In r²SCAN+rVV10, a gap as narrow as this crystal's is often half the real one, or less."]}, "run_times": {"this_property": ["Our DFT code, r²SCAN single point, 2 runs (8 atoms): 6 s (54 k-points) and 9 s (256 k-points) on 4 vCPUs (AMD EPYC).", "Our DFT code, r²SCAN single point with band energies, 3 runs (8 atoms, 5×5×5 k-mesh): from 6 s (bands at 2 k-points) to 11 s (bands at 36 k-points) on 4 vCPUs (AMD EPYC), summing to 26 s.", "Our DFT code, r²SCAN DFPT permittivity and Born charges with their ground state (8 atoms, 54 k-points): 2.2 min on 4 vCPUs (AMD EPYC).", "Our DFT code, r²SCAN DFPT Γ-point phonons with their ground state (8 atoms, 54 k-points): 11 min on 4 vCPUs (AMD EPYC)."]}}